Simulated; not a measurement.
{"formula": "BiB3O6", "space_group": "Pca2_1", "property": "quasiparticle band gap", "method": {"name": "G₀W₀ from r²SCAN, without phonons or spin–orbit coupling, but for the values that name the coupling", "program": "dft", "known_error": "In our tests on nine simple compounds of Tl, Pb or Bi, G₀W₀ from r²SCAN was 0.3 eV too wide on average with spin–orbit coupling."}, "notes": ["For the gap with spin–orbit coupling, each band edge is moved as the coupling moves it in r²SCAN.", "Excitons absorb light below this gap: by some tens of meV in a covalent semiconductor, by up to several tenths of an eV in an oxide, and by 1 to 4 eV where molecular ions or separate groups, such as NO₂⁻ or VO₄³⁻, hold them.", "The DFT code gives the quasiparticle levels, and our own scripts extrapolate them in plane waves and k-points and interpolate them onto a denser mesh of k-points.", "Coordinates of k are in the reciprocal axes of the conventional cell."], "values": {"band_gap_eV": 6.09, "gap_type": "indirect, but nearly direct", "valence_top_at": "near k = (0, 0, 0.37)", "conduction_bottom_at": "Γ", "least_direct_gap_eV": 6.17, "least_direct_gap_at": "near k = (0, 0.06, 0)", "numerical_error_eV": 0.11, "quasiparticle_weight_at_valence_top": 0.79, "quasiparticle_weight_at_conduction_bottom": 0.84, "gap_between_the_same_states_in_r²SCAN_eV": 4.52, "gap_between_the_same_states_with_bare_exchange_eV": 13.2, "band_gap_with_spin_orbit_eV": 5.02, "conduction_bottom_with_spin_orbit_at": "near k = (0.34, 0.17, 0.2)", "least_direct_gap_with_spin_orbit_eV": 5.1}, "measured": ["Measured on Bi(BO2)3 (C2): band gap 4.55 eV (single crystal)."], "structure": {"cell": {"a": 18.464, "b": 4.461, "c": 4.288}, "sites": [["Bi", "4a", 0.1622, 0.1548, 0], ["B", "4a", 0.0016, 0.8245, 0.0808], ["B", "4a", 0.0723, 0.6717, 0.5529], ["B", "4a", 0.2128, 0.634, 0.5298], ["O", "4a", 0.0181, 0.8722, 0.7263], ["O", "4a", 0.0602, 0.3617, 0.628], ["O", "4a", 0.0679, 0.7365, 0.2231], ["O", "4a", 0.1458, 0.7572, 0.6621], ["O", "4a", 0.2116, 0.3093, 0.5374], ["O", "4a", 0.2244, 0.7466, 0.2114]], "relaxed_in": "r²SCAN", "starting_structure": "a calculated one from the Materials Project"}, "ground_state": {"method": "r²SCAN", "program": "dft", "energy_above_hull_meV_per_atom": 0, "band_gap_eV": 4.51, "band_gap_with_spin_orbit_eV": 3.46, "magnetic_order": "none"}, "notes_on_the_results": {"notes": ["On 18 k-points, with the screening and the empty bands cut off at 100 eV, G₀W₀'s gap is an unconverged 5.60 eV. Extrapolating the mesh, from 9 and 18 points, changes that by −0.02 eV. Extrapolating the basis, by runs with harder PAW files and cutoffs of up to 260 eV on a coarser mesh, and by a remainder that is fitted to higher cutoffs in small cells, changes it by +0.51 eV. An edge lies between the mesh's points, where the correction is interpolated. The numerical error is about ±0.11 eV, mostly from the basis."]}, "run_times": {"this_property": ["G₀W₀@r²SCAN quasiparticle energies with their ground state, 3 runs (40 atoms): from 35 s (4 k-points, 922 bands, 100 eV screening cutoff) to 61 s (9 k-points, 922 bands, 100 eV screening cutoff) on 4 vCPUs (AMD EPYC), summing to 2.5 min.", "G₀W₀@r²SCAN quasiparticle energies with their ground state, 2 runs (40 atoms): 56 s (4 k-points, 1,836 bands, 165 eV screening cutoff) and 2.5 min (18 k-points, 922 bands, 100 eV screening cutoff) on 16 vCPUs.", "G₀W₀@r²SCAN quasiparticle energies with their ground state (40 atoms, 4 k-points, 3,498 bands, 260 eV screening cutoff): 3.6 min on 60 vCPUs (Intel Xeon).", "r²SCAN single point with band energies, 2 runs (40 atoms, 30 k-points): 33 s (bands at 7 k-points) and 35 s (bands at 4 k-points) on 4 vCPUs (Intel Xeon).", "r²SCAN+SOC single point with band energies (40 atoms, 30 k-points, with a search for the band edges over many further k-points): 2.5 min on 16 vCPUs (Intel Xeon).", "Together these used 5.5 vCPU-hours."]}}